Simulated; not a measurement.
{"material": "amorphous SiO₂/largely crystalline HfO₂ with an oxide layer of 75% W and 25% Y", "family": "dipole layers between amorphous silica and largely crystalline hafnia", "design": {"dopant": "Y", "codopant": "W", "share": 75}, "added_cations_1e14_per_cm2": {"W": 5.44, "Y": 1.81}, "method": "Learned potentials made this structure. NEP89 quenched the two films, and PET-MAD relaxed them, and then, with every mass set to 25 u, melted the middle of the stack at 5000 K, held it at 3200 K for 4.5 ps, cooled it to 1400 K in 9 ps and then to 100 K, and relaxed it. r²SCAN at 500 eV (PAW, Γ point, dipole correction) then relaxed it for up to 12 steps, towards 0.12 eV/Å. Atoms tagged 0 stayed where the potentials put them, and those tagged 2 moved as one body. The undoped stacks' and crystalline oxides' values were calculated beforehand in the DFT code, with the same PAW files. A threshold shift is the vacuum step of a blank, which is the same stack with a layer of HfO₂, less this stack's.", "check_against_measurements": "This method missed its check: for six elements, differences between mean shifts were 0.32 V off, where 0.25 was allowed and predicting no change gives 0.44. That supports a large change's direction, and not its size. The other quantities are unchecked. No measured shift was compared for W. Measured with Y alone, in other stacks: −0.14 V for 0.1 nm of its oxide, and −0.22 V for 0.7 nm (Zheng et al., IEEE Transactions on Electron Devices, 2022).", "limits": "There is no silicon channel, gate metal or fixed charge, and the layer was put at the interface by hand. The potentials have no explicit long-range electrostatics. PET-MAD's energies favour large dipoles more than r²SCAN's do, so it probably exaggerates differences between layers. The slab's free faces can set its gap. The melt's height is fixed by an assumed volume for each oxide, which the added thickness mostly repeats.", "note": "This is one small glass. Its step scatters from glass to glass by 0.6 to 1.2 V, depending on the layer, so only the mean of many is a prediction. A state's shares are as the DFT code divides it among the atoms, and another division would give other shares.", "zero_of_the_shifts": "The blank only adds HfO₂ to HfO₂, which should shift nothing, yet its vacuum step lies 0.26 ± 0.05 V from that of the stack with no layer, for an unknown cause. So the zero of these shifts is unsure by about that much, and those from the blank were mostly more negative than the measured ones. This layer's mean shift is negative from the blank and positive from the stack with no layer, so the calculation doesn't show which way it moves a threshold.", "threshold_shift_of_all_cells_V": {"mean": -0.235, "standard_error": 0.076, "cells": 127, "mean_from_the_stack_with_no_layer": 0.027}, "r2SCAN": {"vacuum_step_hafnia_less_silica_eV": -2.867, "slab_gap_eV": 3.127, "highest_filled_state_shares": {"Si": 0.04, "O": 0.96, "Hf": 0.0, "Y": 0.0, "W": 0.0}, "lowest_empty_state_shares": {"Si": 0.0, "O": 0.4, "Hf": 0.09, "Y": 0.0, "W": 0.52}, "threshold_shift_V": 1.072, "largest_force_left_eV_per_angstrom": 0.109, "dopants": {"W": {"effective_coordination_number": 4.34, "oxygen_bond_angstrom": 1.822, "share_of_its_oxygens_on_Si": 0.08, "share_of_its_oxygens_on_Hf": 0.64}, "Y": {"effective_coordination_number": 6.55, "oxygen_bond_angstrom": 2.324, "share_of_its_oxygens_on_Si": 0.0, "share_of_its_oxygens_on_Hf": 0.82}}, "Si_O_Si_bridges": 46, "oxygens_on_one_Si": 4, "O_O_bonds": 0}, "structure_from_the_learned_potentials": {"cell_angstrom": [10.5, 10.5, 30.0], "elements": "Si O O Si O O Si O O O O O O O O O O O Si Si O Si O O O O Si Si O O Si O O Si Si O Si O Si Si O O O O Si Si O O O O O O O Si Si O O O Si Si Si O O Si O O O Si O O O Si O O O O Hf O O O O Hf O O O O Hf O O O O O O Hf O Hf O O Hf O O O O Hf Hf Hf Hf Hf O Hf Hf Hf Hf O Hf Hf Hf O Hf O O O O Hf O Hf O O O O O O O O O O Hf O O Hf O Hf O O Y O W O O O O O O O W W O O Y O W O O O O O W O W O O O O", "tags": "00100110100011011001000010011011101100100111100001101101110010010111010111121121111211222212122221221222112121112122112211122111221212221122211211111111111111111111111111111", "positions_angstrom": [[9.808, 4.388, 5.875], [6.827, 3.411, 7.669], [9.759, 7.136, 11.916], [0.954, 9.727, 6.323], [6.502, 7.398, 5.327], [5.015, 6.602, 9.605], [3.042, 4.552, 9.096], [2.878, 5.903, 8.231], [8.43, 7.462, 9.683], [0.759, 0.532, 5.337], [5.803, 4.938, 5.879], [9.678, 7.114, 7.331], [5.542, 5.726, 12.038], [4.294, 1.484, 11.289], [9.866, 4.404, 7.49], [3.247, 8.45, 9.095], [9.546, 1.522, 11.85], [4.779, 7.23, 7.164], [6.358, 0.833, 6.311], [8.611, 0.457, 11.055], [8.28, 4.0, 5.481], [10.03, 7.358, 5.768], [0.396, 3.266, 5.383], [7.738, 0.859, 7.21], [6.207, 3.866, 10.299], [0.888, 8.255, 5.642], [6.811, 3.658, 6.073], [9.383, 8.44, 12.8], [2.591, 10.007, 11.135], [4.859, 0.7, 7.027], [0.043, 4.289, 8.961], [3.72, 7.618, 11.53], [6.2, 5.531, 18.182], [3.263, 0.778, 7.461], [5.794, 3.17, 8.909], [3.309, 5.015, 10.653], [3.914, 7.117, 8.507], [10.159, 9.804, 7.345], [5.604, 0.762, 10.605], [6.037, 6.415, 6.522], [4.265, 3.652, 8.488], [0.269, 3.786, 12.545], [5.854, 1.58, 9.229], [1.61, 3.859, 8.892], [4.374, 6.202, 11.053], [0.844, 1.93, 6.188], [7.196, 6.24, 7.681], [6.655, 10.052, 5.33], [10.175, 5.834, 5.201], [1.6, 1.973, 11.138], [10.296, 5.676, 9.77], [2.39, 1.992, 6.751], [8.941, 9.548, 11.726], [2.832, 1.058, 10.672], [7.415, 8.677, 5.724], [8.18, 8.196, 13.854], [9.97, 3.176, 9.998], [3.045, 0.998, 9.054], [9.21, 0.554, 7.856], [8.287, 7.394, 8.099], [0.124, 2.621, 11.379], [6.299, 2.237, 5.466], [8.869, 8.301, 5.08], [3.686, 8.943, 10.596], [10.222, 1.77, 7.387], [8.077, 5.304, 11.247], [7.039, 0.781, 11.348], [6.682, 4.596, 11.663], [7.6, 8.695, 7.366], [8.98, 0.437, 9.462], [2.43, 9.941, 6.991], [9.136, 6.362, 10.669], [6.338, 0.319, 21.25], [4.894, 3.481, 15.356], [6.284, 5.111, 21.254], [6.377, 8.956, 24.909], [7.442, 8.269, 15.672], [10.102, 0.099, 21.227], [2.879, 8.959, 24.911], [10.299, 2.698, 14.96], [8.95, 3.948, 18.773], [8.21, 0.994, 20.536], [2.864, 1.304, 14.595], [4.624, 6.553, 22.907], [1.994, 4.437, 15.008], [3.808, 5.98, 16.405], [4.622, 2.556, 24.483], [9.876, 6.517, 24.868], [1.126, 9.278, 23.098], [2.876, 3.704, 24.92], [2.086, 9.51, 15.267], [6.373, 1.263, 24.854], [10.431, 4.756, 16.471], [2.876, 10.393, 23.377], [1.118, 1.308, 22.898], [6.378, 10.394, 23.381], [4.622, 1.303, 22.897], [8.25, 9.375, 19.677], [9.877, 10.397, 23.384], [9.877, 8.961, 24.916], [10.016, 5.139, 21.34], [4.627, 9.276, 23.092], [8.126, 1.307, 22.902], [4.628, 7.81, 24.487], [2.944, 2.381, 18.537], [9.115, 9.776, 17.812], [1.123, 2.555, 24.488], [1.778, 5.399, 17.121], [6.371, 3.704, 24.91], [1.12, 6.218, 20.7], [8.031, 7.793, 20.88], [6.794, 4.306, 14.938], [8.129, 7.81, 24.488], [8.24, 6.285, 19.722], [6.374, 5.144, 23.387], [2.874, 5.145, 23.393], [4.824, 6.392, 20.791], [0.463, 6.232, 14.183], [1.126, 7.812, 24.493], [9.874, 1.265, 24.858], [2.939, 5.474, 21.258], [2.186, 0.092, 21.028], [9.548, 2.587, 21.001], [9.876, 5.147, 23.394], [8.129, 6.556, 22.906], [0.996, 1.972, 20.918], [8.775, 7.796, 17.067], [10.233, 7.937, 21.06], [8.127, 4.03, 23.101], [8.13, 9.278, 23.095], [2.964, 2.583, 20.694], [2.876, 6.516, 24.864], [0.877, 5.994, 18.8], [2.872, 1.262, 24.849], [1.125, 4.031, 23.106], [6.379, 6.514, 24.858], [8.298, 4.289, 20.538], [2.253, 8.003, 20.629], [4.621, 4.027, 23.096], [8.124, 2.558, 24.488], [9.873, 3.706, 24.92], [5.119, 1.919, 20.837], [4.756, 1.669, 18.998], [1.122, 6.558, 22.91], [9.727, 2.58, 17.209], [0.551, 9.41, 18.826], [1.908, 0.549, 16.179], [6.076, 7.872, 21.005], [2.999, 4.287, 18.256], [5.135, 9.699, 10.447], [2.094, 2.454, 16.567], [5.642, 8.272, 16.742], [0.96, 2.028, 18.967], [6.954, 2.681, 20.538], [5.076, 6.68, 17.404], [10.442, 4.348, 14.321], [4.201, 7.094, 18.928], [7.888, 10.069, 16.309], [8.463, 5.608, 17.498], [7.843, 3.56, 16.35], [0.976, 9.264, 20.518], [8.763, 4.865, 14.252], [6.792, 3.721, 12.997], [2.959, 7.281, 13.954], [1.46, 7.285, 16.386], [8.704, 1.111, 18.596], [1.467, 7.729, 14.617], [0.138, 0.413, 16.657], [3.261, 3.123, 14.664], [6.761, 6.172, 15.733], [0.251, 8.817, 13.599], [3.456, 3.414, 13.011], [2.862, 0.244, 17.605]]}, "structure_after_r2SCAN": {"cell_angstrom": [10.5, 10.5, 30.0], "elements": "Si O O Si O O Si O O O O O O O O O O O Si Si O Si O O O O Si Si O O Si O O Si Si O Si O Si Si O O O O Si Si O O O O O O O Si Si O O O Si Si Si O O Si O O O Si O O O Si O O O O Hf O O O O Hf O O O O Hf O O O O O O Hf O Hf O O Hf O O O O Hf Hf Hf Hf Hf O Hf Hf Hf Hf O Hf Hf Hf O Hf O O O O Hf O Hf O O O O O O O O O O Hf O O Hf O Hf O O Y O W O O O O O O O W W O O Y O W O O O O O W O W O O O O", "tags": "00100110100011011001000010011011101100100111100001101101110010010111010111121121111211222212122221221222112121112122112211122111221212221122211211111111111111111111111111111", "positions_angstrom": [[9.808, 4.388, 5.875], [6.827, 3.411, 7.669], [9.852, 7.105, 11.876], [0.954, 9.727, 6.323], [6.502, 7.398, 5.327], [5.015, 6.592, 9.601], [3.045, 4.551, 9.094], [2.878, 5.903, 8.231], [8.438, 7.45, 9.686], [0.759, 0.532, 5.337], [5.803, 4.938, 5.879], [9.678, 7.114, 7.331], [5.566, 5.708, 12.029], [4.329, 1.444, 11.283], [9.866, 4.404, 7.49], [3.244, 8.442, 9.103], [9.556, 1.516, 11.843], [4.779, 7.23, 7.164], [6.358, 0.833, 6.311], [8.65, 0.413, 11.062], [8.28, 4.0, 5.481], [10.03, 7.358, 5.768], [0.396, 3.266, 5.383], [7.738, 0.859, 7.21], [6.231, 3.873, 10.28], [0.888, 8.255, 5.642], [6.811, 3.658, 6.073], [9.496, 8.38, 12.795], [2.622, 9.984, 11.148], [4.859, 0.7, 7.027], [0.055, 4.27, 8.946], [3.755, 7.608, 11.539], [6.359, 5.294, 18.183], [3.263, 0.778, 7.461], [5.795, 3.165, 8.904], [3.32, 5.005, 10.656], [3.914, 7.117, 8.507], [10.159, 9.804, 7.345], [5.638, 0.727, 10.591], [6.037, 6.415, 6.522], [4.265, 3.652, 8.488], [0.356, 3.722, 12.513], [5.876, 1.577, 9.236], [1.621, 3.846, 8.886], [4.391, 6.187, 11.052], [0.844, 1.93, 6.188], [7.196, 6.24, 7.681], [6.655, 10.052, 5.33], [10.175, 5.834, 5.201], [1.62, 1.927, 11.111], [10.313, 5.652, 9.757], [2.39, 1.992, 6.751], [9.052, 9.537, 11.774], [2.867, 1.024, 10.665], [7.415, 8.677, 5.724], [8.297, 8.091, 13.847], [9.983, 3.15, 9.978], [3.07, 0.981, 9.054], [9.21, 0.554, 7.856], [8.287, 7.394, 8.099], [0.151, 2.577, 11.338], [6.299, 2.237, 5.466], [8.869, 8.301, 5.08], [3.709, 8.922, 10.594], [10.222, 1.77, 7.387], [8.108, 5.305, 11.266], [7.071, 0.704, 11.345], [6.709, 4.588, 11.645], [7.6, 8.695, 7.366], [8.998, 0.403, 9.467], [2.43, 9.941, 6.991], [9.164, 6.349, 10.652], [6.52, 0.06, 21.227], [5.015, 3.262, 15.332], [6.455, 4.834, 21.238], [6.562, 8.699, 24.888], [7.561, 8.08, 15.659], [10.286, -0.159, 21.216], [3.063, 8.701, 24.89], [10.459, 2.502, 14.884], [9.125, 3.704, 18.727], [8.397, 0.73, 20.497], [2.978, 1.125, 14.542], [4.808, 6.296, 22.885], [2.121, 4.254, 14.995], [3.953, 5.767, 16.392], [4.806, 2.298, 24.462], [10.06, 6.26, 24.847], [1.31, 9.02, 23.076], [3.06, 3.447, 24.899], [2.259, 9.305, 15.234], [6.558, 1.005, 24.832], [10.564, 4.553, 16.445], [3.06, 10.136, 23.356], [1.302, 1.05, 22.877], [6.562, 10.136, 23.36], [4.806, 1.045, 22.876], [8.433, 9.119, 19.654], [10.061, 10.14, 23.362], [10.062, 8.703, 24.894], [10.21, 4.879, 21.316], [4.811, 9.018, 23.071], [8.31, 1.049, 22.88], [4.812, 7.552, 24.466], [3.117, 2.142, 18.504], [9.29, 9.545, 17.769], [1.308, 2.298, 24.467], [1.938, 5.177, 17.082], [6.555, 3.447, 24.889], [1.303, 5.97, 20.676], [8.225, 7.54, 20.857], [6.908, 4.114, 14.922], [8.313, 7.552, 24.467], [8.423, 6.038, 19.7], [6.558, 4.887, 23.366], [3.059, 4.887, 23.372], [5.019, 6.132, 20.764], [0.556, 6.065, 14.152], [1.311, 7.554, 24.472], [10.058, 1.008, 24.837], [3.121, 5.223, 21.242], [2.372, -0.16, 21.011], [9.727, 2.33, 20.973], [10.06, 4.89, 23.373], [8.313, 6.298, 22.884], [1.191, 1.742, 20.904], [8.932, 7.578, 17.013], [10.42, 7.679, 21.042], [8.311, 3.772, 23.079], [8.314, 9.021, 23.074], [3.159, 2.329, 20.672], [3.06, 6.259, 24.843], [1.056, 5.751, 18.782], [3.056, 1.005, 24.827], [1.309, 3.774, 23.084], [6.563, 6.256, 24.837], [8.489, 4.022, 20.493], [2.434, 7.753, 20.596], [4.806, 3.769, 23.074], [8.308, 2.301, 24.466], [10.058, 3.449, 24.899], [5.31, 1.662, 20.795], [4.94, 1.436, 18.962], [1.306, 6.301, 22.889], [9.852, 2.356, 17.128], [0.736, 9.167, 18.81], [2.056, 0.349, 16.124], [6.277, 7.596, 21.027], [3.156, 4.048, 18.221], [5.157, 9.671, 10.421], [2.193, 2.246, 16.55], [5.786, 8.047, 16.765], [1.15, 1.766, 18.968], [7.145, 2.417, 20.493], [5.231, 6.446, 17.401], [10.556, 4.185, 14.307], [4.369, 6.864, 18.933], [8.012, 9.862, 16.334], [8.613, 5.386, 17.462], [7.978, 3.338, 16.315], [1.161, 9.014, 20.499], [8.867, 4.659, 14.258], [6.82, 3.677, 12.96], [3.067, 7.052, 13.928], [1.597, 7.063, 16.355], [8.895, 0.872, 18.575], [1.588, 7.538, 14.597], [0.284, 0.179, 16.614], [3.381, 2.945, 14.628], [6.898, 5.964, 15.738], [0.37, 8.677, 13.625], [3.579, 3.283, 12.988], [3.034, 0.048, 17.537]]}, "run_times": ["melt and quench of 2 cells with the learned potential PET-MAD, 64 runs (173 atoms): 2,105 to 6,368 s each on 4 vCPUs (AMD EPYC, Intel Xeon).", "r²SCAN relaxation, 128 runs (173 atoms): 142 to 796 s each on 16 vCPUs (AMD EPYC, Intel Xeon).", "HSE06 single point, 4 runs (173 atoms): 520 to 941 s each on 16 vCPUs (AMD EPYC, Intel Xeon)."]}